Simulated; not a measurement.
{"formula": "TaNb2O7F", "space_group": "Cmmm", "property": "spin–orbit splittings at the band edges", "method": {"name": "r²SCAN with spin–orbit coupling", "program": "dft", "known_error": "In our tests on 11 semiconductors with no atom heavier than tellurium, r²SCAN's split-off energies were typically 5% under the measured ones (in Carrier and Wei, arXiv:cond-mat/0403409), while its gaps are usually too narrow, and its spin splittings have had only one test against measurement (Sakano et al., arXiv:1205.3005)."}, "notes": ["The bands, and so the gap, were made self-consistent with spin–orbit coupling, with no atom moved.", "The crystal has an inversion, which with time reversal keeps every level twofold, so no band's spins are split.", "Coordinates of k are in the reciprocal axes of the conventional cell.", "The remaining notes are on the crystal's structure and ground state.", "The gap in r²SCAN is typically 20 to 30% too narrow, by our tests."], "structure": {"cell": {"a": 6.454, "b": 10.718, "c": 3.841}, "sites": [["Ta", "2a", 0, 0, 0], ["Nb", "4i", 0, 0.3018, 0], ["O", "2d", 0, 0, 0.5], ["O", "4j", 0, 0.315, 0.5], ["O", "8p", 0.1911, 0.1461, 0], ["F", "2b", 0.5, 0, 0]], "relaxed_in": "r²SCAN", "starting_structure": "a calculated one, made by putting other elements into a structure from the Materials Project or the Crystallography Open Database and relaxing it with the learned potential PET-OMat"}, "values": {"r²SCAN_gap_without_the_coupling_eV": 2.27, "r²SCAN_gap_with_the_coupling_eV": 2.26, "valence_top_at": "zone-boundary point k = (0, 1, 0.5)", "conduction_bottom_at": "near k = (0.32, 0.92, 0)", "valence_spin_splitting_meV": 0, "valence_spin_splitting_coefficient_α_eV_Å": 0, "conduction_spin_splitting_meV": 0, "conduction_spin_splitting_coefficient_α_eV_Å": 0}, "ground_state": {"method": "r²SCAN", "program": "dft", "energy_above_hull_meV_per_atom": 9, "magnetic_order": "none"}, "notes_on_the_results": {"notes": ["Without the coupling, neither edge is a threefold level that lies clear of the other bands, so no split-off energy is given."]}, "run_times": {"this_property": ["r²SCAN+SOC single point with band energies (11 atoms, 72 k-points, with a search for the band edges over many further k-points): 8 s on 16 vCPUs (AMD EPYC)."]}}